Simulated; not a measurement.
{"formula": "BaRhAl", "space_group": "Pnma", "property": "electric field gradients and quadrupole couplings", "method": {"name": "r²SCAN", "program": "dft", "known_error": "In our tests on 74 crystals, 83 quadrupole couplings of various elements lay typically 10% from the measured ones, and within 25% four times in five, though small ones can be far off."}, "notes": ["The gradients are for atoms at rest. Vzz is the tensor's principal value of largest size. A coupling is the size of eQVzz/h, for the isotope's tabulated quadrupole moment Q (Stone, IAEA, INDC(NDS)-0833, 2021)."], "caution": "Some of these results are doubtful; see the notes after them.", "structure": {"cell": {"a": 7.636, "b": 4.174, "c": 9.713}, "sites": [["Ba", "4c", 0.0322, 0.25, 0.1824], ["Rh", "4c", 0.3007, 0.25, 0.9168], ["Al", "4c", 0.1151, 0.25, 0.5322]], "relaxed_in": "r²SCAN", "starting_structure": "a guess, made by putting other elements into a known structure and scaling its cell"}, "values": {"sites": {"Ba": {"Vzz_1e21_V_per_m2": 3.13, "asymmetry": 0.58, "isotope": "137Ba", "quadrupole_coupling_size_MHz": 17.8, "highest_NQR_line_MHz": 9.42}, "Rh": {"Vzz_1e21_V_per_m2": 2.92, "asymmetry": 0.74}, "Al": {"Vzz_1e21_V_per_m2": 2.97, "asymmetry": 0.02, "Vzz_axis": "at 73° to its shortest bond (to Rh)", "isotope": "27Al", "quadrupole_coupling_size_MHz": 10.5, "highest_NQR_line_MHz": 3.16}}}, "ground_state": {"method": "r²SCAN", "program": "dft", "energy_above_hull_meV_per_atom": 267, "magnetic_order": "none"}, "notes_on_the_results": {"notes": ["Among the atoms of Al, Vzz lies along 2 different directions.", "By Löwdin's projections, Al's p orbital along the axis of Vzz holds 0.61 electrons, and the two across it 0.66 each on average. These counts move charge from anions to cations, so they compare only between sites with like neighbours, and to about 0.03 electron. In our tests an imbalance of under 0.2 electron followed the gradient poorly.", "At Ba and Rh, a coarser mesh of k-points may change the gradient by up to a quarter, or by 0.04 × 10²¹ V/m² where it is small.", "The remaining notes are on the crystal's structure and ground state.", "The crystal's relaxation moved far from the starting structure."]}, "run_times": {"this_property": ["r²SCAN single point with electric field gradients, 2 runs (12 atoms): 9 s (280 k-points) and 16 s (660 k-points) on 16 vCPUs (AMD EPYC).", "r²SCAN single point (12 atoms, 280 k-points): 13 s on 16 vCPUs (Intel Xeon).", "Together these used 10 vCPU-minutes."]}}